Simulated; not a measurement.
{"formula": "DyMgIn", "space_group": "P-62m", "property": "phonon-limited electrical resistivity", "method": {"name": "Harmonic phonons and their coupling to the electrons by linear response in r²SCAN, without spin–orbit coupling, and then the Boltzmann equation, whose result our own script scales to the converged plasma energy", "program": "our DFT code", "known_error": "In our tests it gave 0.35 to 1.6 times the measured resistivities of 37 compounds, and typically 0.85 times, but no crystal in those tests has 4f moments."}, "notes": ["The mesh of phonons stands for a supercell 14 Å wide. The electrons' smearing of 0.4 eV, with which the phonons were calculated, can hide a weak charge-density wave. For the sums over the Fermi surface, the phonons and their coupling were interpolated onto a much denser mesh.", "The resistivity that is given without an axis is the inverse of the conductivity's mean over directions, the mean free path is a mean too, and the plasma energy a root mean square.", "The 4f moments of Dy, which would scatter the carriers too, are left out.", "In our tests on 20 superconductors, λ in r²SCAN was typically 1.5 times the value inferred from experiment.", "The remaining notes are on the crystal's structure and ground state.", "Dy is calculated as trivalent, with its 4f electrons held in the core, so their moment and levels are left out. Its PAW file is pslibrary's, regenerated with an added f projector that was set by agreement with VASP."], "caution": "Some of these results are doubtful; see the notes after them.", "structure": {"cell": {"a": 7.496, "c": 4.658}, "sites": [["Dy", "3f", 0.4348, 0, 0], ["Mg", "3g", 0.7587, 0, 0.5], ["In", "1a", 0, 0, 0], ["In", "2d", "1/3", "2/3", 0.5]], "relaxed_in": "r²SCAN", "starting_structure": "a calculated one from the Materials Project"}, "values": {"resistivity_300K_microohm_cm": 36, "resistivity_by_axis_300K_microohm_cm": {"a": 58, "c": 21}, "resistivity_rise_300K_percent_per_K": 0.35, "resistivity_77K_microohm_cm": 7.1, "resistivity_of_8nm_wire_along_best_of_three_axes_300K_microohm_cm": 47, "current_weighted_mean_free_path_300K_nm": 23, "drude_lifetime_300K_fs": 42, "electronic_thermal_conductivity_by_wiedemann_franz_300K_W_per_m_K": 20, "plasma_energy_eV": 1.8, "plasma_energy_by_axis_eV": {"a": 1.4, "c": 2.4}, "root_mean_square_fermi_speed_1e6_m_per_s": 0.49, "states_of_both_spins_at_fermi_level_per_eV_per_atom": 0.13, "electron_phonon_coupling_lambda": 0.09, "transport_electron_phonon_coupling": 0.1, "phonon_energy_below_which_half_of_the_transport_coupling_lies_meV": 12, "phonon_energy_below_which_half_of_the_resistivity_at_77K_lies_meV": 10}, "ground_state": {"method": "r²SCAN", "program": "our DFT code", "energy_above_hull_meV_per_atom": 0, "magnetic_order_without_4f_moments": "none"}, "notes_on_the_results": {"notes": ["In μΩ cm, the resistivity is 1207 times the transport coupling, λ_tr, over the square of the plasma energy in eV, times 0.98 for how fully 300 K excites the phonons, and times 1.01 for the rest: the current favours the states that scatter least, and the bands change within kT of the Fermi level. The rise with temperature and the value at 77 K are by Ziman's formula, which at 77 K lay 10 to 80% above the full Boltzmann equation in our tests.", "The wire is a square one along c, the best of three directions at right angles, whose walls scatter every electron diffusely. Wires in other directions may differ: in our two tests on cubic metals, they gave up to 7% more in NiAl, and about twice as much in ReO₃.", "The mean free path isn't scaled to the converged plasma energy, and its convergence with the mesh for the Fermi surface wasn't checked. With an eighth of the points on the mesh for the Fermi surface, the resistivity comes out 5% lower, and changes by up to 5% along single directions, and the wire's differs by 1%. That is usually mostly the coarser mesh's own error, and no error bar. The full mesh's density of states is within 3% of the converged one. The phonons' own mesh wasn't refined. At q = (0, 0, 0.5) and q = (0.5, 0, 0.5) in the reciprocal axes of the cell that is given, where a distortion would double the primitive cell, the phonons are merely interpolated, so an instability there could be missed.", "The remaining notes are on the crystal's structure and ground state.", "Learned potentials relaxed some other structures of this formula and put them higher, and DFT didn't calculate them, so one may still be lower."]}, "run_times": {"this_property": ["Our DFT code, r²SCAN single point, 2 runs (9 atoms): 9 s (45 k-points) and 31 s (539 k-points) on 4 vCPUs (AMD EPYC).", "Our DFT code, r²SCAN relaxation (9 atoms, 200 k-points, 2 steps): 14 s on 4 vCPUs (AMD EPYC).", "Our DFT code, r²SCAN DFPT electron–phonon coupling with its ground state, Boltzmann resistivity and Eliashberg equations (9 atoms, 96 k-points, 12-point q-mesh, 2,592-point fine k- and q-mesh): 15 min on 60 vCPUs (Intel Xeon).", "Together these used 15 vCPU-hours."]}}